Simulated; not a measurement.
{"formula": "InVO4", "space_group": "P2/c", "property": "point defect", "of": {"defect": "Si on V's site"}, "method": {"name": "HSE06 supercell at one k-point, with the atoms held where r²SCAN left them after a search in PBEsol, and corrected for its size", "program": "VASP 6.6.1, with our DFT code for the band gap and the permittivities, and pydefect 0.10.1 for the correction", "known_error": "Only two deep acceptors' levels were checked, which were 0.06 and 0.13 eV deeper than measured; it binds localised holes less deeply than our study in r²SCAN, by up to 2 eV in the widest gaps."}, "notes": ["Charges from +3 to −1 were calculated, in a supercell of 96 atoms whose images lie 11.0 Å apart. There, at one mean-value k-point, away from Γ, VASP relaxed 16 defect structures with PBEsol, and then, with r²SCAN, the best at each charge that the defect held. A relaxation stops, often at its first step in the second functional, once it is predicted to gain under 4 meV more in the first or 8 meV in the second, and that gain is counted. One that runs out of steps may have up to 50 meV left. The size correction (after Kumagai and Oba) uses a static permittivity of 19 to 47 by axis.", "Only the nearest neighbours are listed, so longer bonds may be left out.", "In such a compound of V, HSE06's gap may be too wide as well as too narrow, and the levels' depths err with it.", "The remaining notes are on the crystal's structure and ground state.", "A real form can lie above another if it is made at high pressure or temperature. DFT can also misrank two forms, as r²SCAN puts rutile above anatase, and hcp Co above bcc.", "The gap in r²SCAN is typically 20 to 30% too narrow, by our tests."], "caution": "Some of these results are doubtful; see the notes after them.", "structure": {"cell": {"a": 4.737, "b": 5.632, "c": 4.942, "beta": 92.15}, "sites": [["In", "2e", 0, 0.2005, 0.25], ["V", "2f", 0.5, 0.6809, 0.25], ["O", "4g", 0.2515, 0.1235, 0.611], ["O", "4g", 0.2897, 0.4032, 0.0441]], "relaxed_in": "r²SCAN", "starting_structure": "a calculated one from the Materials Project"}, "values": {"host_band_gap_eV": 3.04, "stable_charges": null, "transition_levels": [{"charges": "+2/0", "above_valence_band_eV": null, "below_conduction_band_eV": null}, {"charges": "0/-1", "above_valence_band_eV": 0.86, "below_conduction_band_eV": 2.18}]}, "ground_state": {"method": "r²SCAN", "program": "our DFT code", "energy_above_hull_meV_per_atom": 57, "magnetic_order": "none"}, "notes_on_the_results": {"notes": ["VASP then ran HSE06 on five of the defect's structures and on the perfect cell, with the atoms held. Those are the states that were stable in r²SCAN or might become so, and the hybrid hasn't tested any other charge. The valence-band top is the perfect cell's highest level, moved by r²SCAN's step from its k-point to the true top, and the gap of 3.0 eV is HSE06's by our DFT code.", "The study in r²SCAN has these doubts. The closed shell at a charge of +1 came out unstable beside a stable open one, from whose structure it wasn't started. So a lower form or spin of it may have been missed, and its energy and levels aren't settled. By this method a hole also traps itself in the perfect crystal, by perhaps 0.20 eV, so no more than the rest of its depth binds it to the defect. The hybrid ran only on its structures, so a level beside a charge of +1 isn't settled here either.", "As the Fermi level rises through the gap, the defect's charge seems to go from +2 to 0, then −1. (+2/0) isn't settled, and came out 0.78 eV above the valence-band top and 2.25 eV below the conduction-band bottom. It takes more than one electron at once (negative U), and there the charge +1 lies 0.19 eV higher. (0/−1) lies 0.86 eV above the valence-band top and 2.18 eV below the conduction-band bottom.", "Counting from the valence-band top, the study from r²SCAN's energies, in the same gap, has (+2/0) unsettled at 0.56 eV; (0/−1) at 0.93 eV. That study's energy at a charge of 0 isn't plain r²SCAN's, whose self-interaction tends to spread a carrier. The trapped hole's energy is taken from its orbital, as calculated in the same structure without that carrier. Not all of that study's levels are settled.", "At a charge of −1, it has 6 O at 1.74 to 1.91 Å, where V had 6 O at 1.73 to 2.10 Å. At a charge of 0, with one unpaired electron and 72% of the atoms' spin on one O, it has 6 O at 1.73 to 1.88 Å, where V had 6 O at 1.73 to 2.10 Å. At a charge of +2, with one unpaired electron and 90% of the atoms' spin on two O, it has 6 O at 1.67 to 1.87 Å, where V had 6 O at 1.73 to 2.10 Å, and lies 0.6 Å off the site, and two O have formed a bond of 1.38 Å.", "At a charge of +2, HSE06 leaves a force of 1.5 eV/Å, net of any in the perfect cell, on an atom, so that state might gain up to some tenths of an eV by relaxing. With self-interaction taken out, the study in r²SCAN traps a hole 0.93 eV from the valence-band top, at a charge of 0. Methods can differ by half an eV or more on such a carrier, even on one structure.", "The remaining notes are on the crystal's structure and ground state.", "The crystal lies 57 meV per atom above another structure of this formula, a measured one (COD 2106117) in space group Cmcm."]}, "run_times": {"this_property": ["Our DFT code, r²SCAN single point (12 atoms, 72 k-points): 10 s on 4 vCPUs (AMD EPYC).", "Our DFT code, HSE06 single point with band energies (12 atoms, 72 k-points, bands at 2 k-points): 41 s on 16 vCPUs (AMD EPYC).", "Our DFT code, r²SCAN single point with band energies (12 atoms, 160 k-points, bands at 4 k-points): 9 s on 4 vCPUs (AMD EPYC).", "Our DFT code, r²SCAN DFPT Γ-point phonons, permittivity and Born charges with their ground state (12 atoms, 108 k-points, further k-points of its own for the field's response): 29 s on 16 vCPUs (AMD EPYC).", "pydefect, finite-size charge corrections, 26 runs: 1 to 3 s each on 4 vCPUs, summing to 58 s.", "Its runs, timed or not, include those on the perfect crystal, and the semilocal search for the defect's structures."]}}